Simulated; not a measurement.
{"formula": "Sc11Nb3O24", "space_group": "P1", "property": "point defect", "of": {"defect": "interstitial Nb"}, "method": {"name": "HSE06 supercell at one k-point, with the atoms held where r²SCAN left them after a search in PBEsol, and corrected for its size", "program": "VASP 6.6.1, with our DFT code for the band gap and the permittivities, and pydefect 0.10.1 for the correction"}, "notes": ["Charges from +5 to +1 were calculated, in a supercell of 114 atoms whose images lie 9.3 Å apart. There, at one mean-value k-point, away from Γ, VASP relaxed 16 defect structures with PBEsol, and then, with r²SCAN, the best at each charge that the defect held. A relaxation stops, often at its first step in the second functional, once it is predicted to gain under 4 meV more in the first or 8 meV in the second, and that gain is counted. One that runs out of steps may have up to 50 meV left. The size correction (after Kumagai and Oba) uses a static permittivity of 25 to 35 by axis.", "VASP then ran HSE06 on five of the defect's structures and on the perfect cell, with the atoms held. Those are the states that were stable in r²SCAN or might become so, with any other spin that lay lowest in PBEsol but that neither of the two could hold, and the hybrid hasn't tested any other charge. The valence-band top is the perfect cell's highest level, moved by r²SCAN's step from its k-point to the true top, and the gap of 4.8 eV is HSE06's by our DFT code.", "Each charge's spin was chosen at a k-point that splits degenerate levels, and in PBEsol unless another came close there, so a higher one may be the true one. Only its likeliest places were calculated, so a lower one may have been missed. Only the nearest neighbours are listed, so longer bonds may be left out.", "In such a compound of Nb, HSE06's gap may be too wide as well as too narrow, and the levels' depths err with it.", "The remaining notes are on the crystal's structure and ground state.", "In a wide-gap oxide of Ti, V, Nb, Ta, Mo or W, the gap in r²SCAN is typically 0 to 15% below the measured edge of absorption, by our tests."], "caution": "Some of these results are doubtful; see the notes after them.", "structure": {"cell": {"a": 7.866, "b": 7.887, "c": 7.921, "alpha": 71.33, "beta": 72.25, "gamma": 72.31}, "sites": [["Sc", "1a", 0, 0, 0], ["Sc", "1a", 0.02, 0.7955, 0.6767], ["Sc", "1a", 0.1776, 0.3567, 0.8835], ["Sc", "1a", 0.2123, 0.1602, 0.5556], ["Sc", "1a", 0.3159, 0.971, 0.2177], ["Sc", "1a", 0.4994, 0.4954, 0.4864], ["Sc", "1a", 0.5347, 0.2833, 0.176], ["Sc", "1a", 0.6789, 0.8613, 0.3817], ["Sc", "1a", 0.7099, 0.6495, 0.0634], ["Sc", "1a", 0.8231, 0.4649, 0.7112], ["Sc", "1a", 0.8914, 0.1789, 0.3511], ["Nb", "1a", 0.0995, 0.5815, 0.2858], ["Nb", "1a", 0.3928, 0.6759, 0.8419], ["Nb", "1a", 0.6062, 0.0791, 0.7762], ["O", "1a", 0.0194, 0.2416, 0.7842], ["O", "1a", 0.0208, 0.3498, 0.4033], ["O", "1a", 0.0982, 0.1642, 0.1095], ["O", "1a", 0.1123, 0.9897, 0.4583], ["O", "1a", 0.1904, 0.8041, 0.1544], ["O", "1a", 0.2032, 0.8935, 0.7818], ["O", "1a", 0.2502, 0.5063, 0.0333], ["O", "1a", 0.2794, 0.5882, 0.6887], ["O", "1a", 0.3298, 0.4332, 0.3643], ["O", "1a", 0.3787, 0.2137, 0.6912], ["O", "1a", 0.4371, 0.0641, 0.3713], ["O", "1a", 0.4749, 0.1511, 0.0073], ["O", "1a", 0.52, 0.7443, 0.285], ["O", "1a", 0.5157, 0.8382, 0.8952], ["O", "1a", 0.588, 0.6626, 0.6169], ["O", "1a", 0.6056, 0.4887, 0.9466], ["O", "1a", 0.6918, 0.3027, 0.6441], ["O", "1a", 0.6911, 0.4024, 0.2686], ["O", "1a", 0.742, 0.9841, 0.5552], ["O", "1a", 0.7774, 0.0793, 0.1919], ["O", "1a", 0.8303, 0.9384, 0.8685], ["O", "1a", 0.8809, 0.7072, 0.1903], ["O", "1a", 0.9333, 0.5636, 0.8676], ["O", "1a", 0.9698, 0.6586, 0.5079]], "relaxed_in": "r²SCAN", "starting_structure": "a calculated one from the Materials Project"}, "values": {"host_band_gap_eV": 4.8, "stable_charges": [5, 4, 3, 2, 1, 0], "further_charges_may_be_stable": true, "transition_levels": [{"charges": "+5/+4", "above_valence_band_eV": 2.94, "below_conduction_band_eV": 1.86}, {"charges": "+4/+3", "above_valence_band_eV": 3.25, "below_conduction_band_eV": 1.55}, {"charges": "+3/+2", "above_valence_band_eV": 3.71, "below_conduction_band_eV": 1.09}, {"charges": "+2/+1", "above_valence_band_eV": 4.11, "below_conduction_band_eV": 0.69}, {"charges": "+1/0", "above_valence_band_eV": null, "below_conduction_band_eV": null}]}, "ground_state": {"method": "r²SCAN", "program": "our DFT code", "energy_above_hull_meV_per_atom": 8, "magnetic_order": "none"}, "notes_on_the_results": {"notes": ["As the Fermi level rises through the gap, the defect's charge goes from +5 to +4, then +3, then +2, then +1, then 0. (+5/+4) lies 2.94 eV above the valence-band top and 1.86 eV below the conduction-band bottom. (+4/+3) lies 3.25 eV above the valence-band top and 1.55 eV below the conduction-band bottom. (+3/+2) lies 3.71 eV above the valence-band top and 1.09 eV below the conduction-band bottom. (+2/+1) lies 4.11 eV above the valence-band top and 0.69 eV below the conduction-band bottom. (+1/0) isn't settled: at a charge of 0, its electron might trap itself in so polar a crystal, and no distortion that would trap it was calculated. It isn't known whether the defect can turn negative.", "Counting from the valence-band top, the study from r²SCAN's energies, in the same gap, has (+5/+4) at 2.97 eV; (+4/+3) at 3.16 eV; (+3/+2) at 3.62 eV; (+2/+1) at 3.72 eV; (+1/0) not settled.", "At a charge of +3, with two unpaired electrons and 69% of the atoms' spin on one Nb, it has 6 O at 2.04 to 2.07 Å. At a charge of +2, with one unpaired electron and 78% of the atoms' spin on two Nb, it has 6 O at 2.05 to 2.08 Å. At a charge of +4, with one unpaired electron and 75% of the atoms' spin on one Nb, it has 6 O at 1.96 to 2.06 Å. At a charge of +1, it has 6 O at 2.10 Å. At a charge of +5, it has 6 O at 1.94 to 2.01 Å.", "At a charge of +2, HSE06 leaves a force of 0.8 eV/Å, net of any in the perfect cell, on an atom, so that state might gain up to some tenths of an eV by relaxing.", "Where Nb has a partly filled d or f shell, its levels are less sure, since its structures and spins come from semilocal functionals, and a hybrid too can misplace such a shell. At a charge of +5 the correction for the cell's size is 2.1 eV. It takes the charge as a point, and hasn't been tested here at so high a charge, so what rests on that state is less sure than usual.", "In r²SCAN another spin lay about as low at a charge of +2 and +1. The hybrid may not have been run with that spin, so such a charge may be more stable than it seems here."], "on_the_method": {"known_error": "This sort of defect wasn't checked systematically, but donors' levels deeper than 0.1 eV were 0.3 eV from measured ones on average, and anion vacancies' 0.5 eV."}}, "run_times": {"this_property": ["Our DFT code, r²SCAN single point (38 atoms, 3×3×3 k-mesh): 71 s on 4 vCPUs (AMD EPYC).", "Our DFT code, HSE06 single point with band energies (38 atoms, 12 k-points, bands at 3 k-points): 5.1 min on 16 vCPUs (Intel Xeon).", "Our DFT code, r²SCAN single point with band energies (38 atoms, 60 k-points, bands at 4 k-points): 29 s on 16 vCPUs (AMD EPYC).", "Our DFT code, r²SCAN DFPT Γ-point phonons, permittivity and Born charges with their ground state (38 atoms, 3×3×3 k-mesh, further k-points of its own for the field's response): 4.9 min on 16 vCPUs (AMD EPYC).", "pydefect, finite-size charge corrections, 28 runs: 2 to 4 s each on 4 vCPUs, summing to 80 s.", "Its runs, timed or not, include those on the perfect crystal, and the semilocal search for the defect's structures."]}}